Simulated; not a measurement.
{"formula": "Y6IrO12", "space_group": "R-3", "property": "surface energy and band edges", "of": {"face": "(1 0 -1 1)", "termination": "O, with O at 0.16 Å and Y at 0.27 Å beneath it as cut"}, "method": {"name": "r²SCAN on a slab, with HSE06 for the band edges that are marked so", "program": "dft", "known_error": "Magnets with a gap are untested, and on ten faces of other crystals ionisation energies were on average 0.8 eV too low in r²SCAN and 0.4 eV off in HSE06, and up to 1.7 and 1.1 too low."}, "notes": ["The slab was started in the crystal's magnetic order, and no other was tried at the face.", "The band edges are the crystal's own, and leave out the face's states in the gap.", "The moments are sizes, for each element's outermost atoms, however deep those lie. Each is within a sphere whose radius is about 0.4 of its atom's shortest bond, so a change in that bond at the face changes the value by that alone.", "The cut breaks 19.6 Y–O (2.27 to 2.38 Å) bonds per nm², for the two new faces together.", "The slab's atoms weren't shaken in DFT, so any distortion that orders the orbitals at the face may have been missed. In our tests with a U on six faces whose ions have a choice of orbitals, shaking lowered two surface energies, by 12 and 23%.", "The slab is bare and stoichiometric. A learned potential (PET-OMat) chose its cut and starting positions, from which r²SCAN relaxed it, with its middle held. A reconstruction may have been missed.", "The remaining notes are on the crystal's structure and ground state.", "With spin–orbit coupling a gap in r²SCAN is usually too narrow, so it needn't be nearer the real one than the gap without.", "The magnetic orders were compared without spin–orbit coupling, which is strong on Ir, and can change which is lowest.", "r²SCAN can choose the wrong magnetic order, or give one to a crystal that really has none."], "caution": "The crystal's structure or ground state is in some doubt; see the notes after the results.", "structure": {"cell": {"a": 9.755, "c": 9.324}, "sites": [["Y", "18f", 0.0427, 0.2547, 0.6443], ["Ir", "3a", 0, 0, 0], ["O", "18f", 0.0325, 0.2241, 0.401], ["O", "18f", 0.0414, 0.1859, 0.8892]], "relaxed_in": "r²SCAN", "starting_structure": "a calculated one from the Alexandria database", "slab": {"atoms": 76, "thickness_A": 25.0, "surface_cell": {"a": 6.43, "b": 6.43, "gamma": 98.6}}}, "values": {"surface_energy_J_per_m2": 1.53, "ionisation_energy_eV": 6.03, "electron_affinity_eV": 4.95, "ionisation_energy_hse06_eV": 7.04, "electron_affinity_hse06_eV": 4.84, "gap_at_face_eV": 0.66, "filled_surface_states_above_valence_top_eV": 0.41, "tensile_surface_stress_averaged_over_directions_N_per_m": -1.1, "outer_atoms_move_out_from_slab_middle_A": {"O": -0.11}, "moment_within_spheres_of_topmost_atoms_μB": {"Ir": 1.14}, "their_moment_within_spheres_in_the_crystal_μB": {"Ir": 1.22}}, "ground_state": {"method": "r²SCAN", "program": "dft", "energy_above_hull_meV_per_atom": 0, "magnetic_order": "antiferromagnetic"}, "notes_on_the_results": {"notes": ["The values leave out spin–orbit coupling, which takes the crystal's gap from 1.07 to 0.90 eV, and can move both band edges.", "The remaining notes are on the crystal's structure and ground state.", "The ground state's band edges weren't searched for again with spin–orbit coupling, so its gap with that may be too wide.", "Without a U, the gap in r²SCAN of a compound with moments on an open d shell can be several times too narrow."]}, "run_times": {"this_property": ["The learned potential PET-OMat, first guess at the structure, which DFT may not use (38 atoms): 9 s on 4 vCPUs (AMD EPYC).", "The learned potential PET-OMat, screening and relaxations of candidate slabs, 5 runs: from 10 s (at most 96 atoms) to 13 min (at most 200 atoms, 8 faces) on 16 vCPUs (AMD EPYC), summing to 23 min.", "r²SCAN relaxation in a fixed cell, 6 runs (spin-polarised, cell with vacuum): from 47 s (38 atoms, 9 k-points, 5 steps) to 8.3 min (190 atoms, 8 k-points, 5 steps) on 16 vCPUs (AMD EPYC), summing to 23 min.", "r²SCAN single point, 12 runs (spin-polarised): from 30 s (38 atoms, 9 k-points, cell with vacuum) to 5.9 min (228 atoms, 6 k-points, cell with vacuum) on 16 vCPUs, summing to 28 min.", "r²SCAN single point with band energies, 4 runs (spin-polarised): from 15 s (38 atoms, 18 k-points, bands at 1 k-point) to 12 min (228 atoms, 6 k-points, bands at 14 k-points, cell with vacuum) on 16 vCPUs (AMD EPYC), summing to 26 min.", "HSE06 single point with band energies (38 atoms, 18 k-points, bands at 7 k-points, spin-polarised): 75 s on 32 vCPUs (AMD EPYC).", "HSE06 single point, 2 runs (spin-polarised, cell with vacuum): 2.4 h (152 atoms, 2 k-points) and 2.6 h (114 atoms, 3 k-points) on 32 vCPUs.", "HSE06 single point (38 atoms, 9 k-points, spin-polarised, cell with vacuum): 23 min on 16 vCPUs (AMD EPYC).", "Together these used 195 vCPU-hours.", "These runs were for 3 cuts of its faces together."]}}